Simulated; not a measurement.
{"formula": "Ba3Fe2TiO8", "space_group": "Ama2", "property": "band gap and magnetic moments under pressure", "method": {"name": "r²SCAN+U (U = 2.5 eV on Fe and 1.4 eV on Ti), from cells of slightly less and more volume with the shape and atoms relaxed, at 0 K", "program": "dft", "known_error": "In our tests of r²SCAN on nine mostly stiff crystals without moments, the gap's dE/d ln V was on average 1.0 eV from the measured one and its dE/dP 7 meV per GPa, though a soft crystal's error per GPa can be many times that, and those tests say nothing of a magnet's slopes."}, "notes": ["The remaining notes are on the crystal's structure and ground state.", "In our tests on oxides, the gap in r²SCAN with a U missed measured ones by 0.5 eV on average, and was about as often too wide as too narrow.", "r²SCAN+U can choose the wrong magnetic order, or give one to a crystal that really has none."], "caution": "Some of these results are doubtful; see the notes after them.", "structure": {"cell": {"a": 14.115, "b": 9.911, "c": 5.751}, "sites": [["Ba", "4b", 0.25, -0.0003, 0], ["Ba", "8c", 0.086, 0.1625, 0.4819], ["Fe", "8c", 0.1491, 0.3349, 0.0136], ["Ti", "4a", 0, 0, 0.9953], ["O", "4b", 0.25, 0.2503, 0.2093], ["O", "4b", 0.25, 0.467, 0.9532], ["O", "8c", 0.0772, 0.4093, 0.7295], ["O", "8c", 0.0769, 0.4154, 0.2458], ["O", "8c", 0.0883, 0.1579, 0.9736]], "relaxed_in": "r²SCAN+U (U = 2.5 eV on Fe and 1.4 eV on Ti)", "starting_structure": "a calculated one from the Materials Project"}, "values": {"gap_slope_with_pressure_meV_per_GPa": null, "gap_slope_with_log_volume_eV": null, "least_direct_gap_slope_with_log_volume_eV": null, "log_moment_slope_with_log_volume": 0.06, "hydrostatic_bulk_modulus_GPa": 109}, "ground_state": {"method": "r²SCAN+U", "program": "dft", "energy_above_hull_meV_per_atom": 29, "band_gap_eV": 2.08, "magnetic_order": "antiferromagnetic"}, "notes_on_the_results": {"notes": ["With 2% less and more volume (steps of 0.02 in ln V), and the shape and atoms relaxed, in the same magnetic order, the pressure changes by +2.32 and −2.04 GPa, which is a bulk modulus of 109 GPa. Each 1% of volume changes a by 0.39%, b by 0.29% and c by 0.32%.", "The r²SCAN+U gap changes by −62 meV when squeezed and by +72 meV when stretched. Those make no single slope. The squeezed side alone gives a dE/d ln V of 3.09 eV and the stretched side 3.60, and neither counts as a result.", "The least direct gap changes by −65 meV when squeezed and by +75 meV when stretched. Those make no single slope. The squeezed side alone gives a dE/d ln V of 3.23 eV and the stretched side 3.74, and neither counts as a result.", "The integral of the spin density's size, which is 0.68 μB per atom, changes by −0.14% when squeezed and by +0.12% when stretched, so d ln m/d ln V is 0.06."]}, "run_times": {"this_property": ["r²SCAN+U relaxation in a fixed cell, 6 runs (28 atoms, 96 k-points, spin-polarised): from 1.9 min (6 steps) to 6.0 min (5 steps) on 16 vCPUs, summing to 23 min.", "r²SCAN+U single point with band energies, 3 runs (28 atoms, 96 k-points, bands at 40 k-points, spin-polarised): 38 to 82 s each on 16 vCPUs, summing to 3.4 min.", "Together these used 7.0 vCPU-hours."]}}